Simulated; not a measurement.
{"formula": "Hf2ZrNiPd3As4", "space_group": "Pm", "property": "plasma frequency and Fermi velocity", "method": {"name": "r²SCAN", "program": "The DFT code and BoltzTraP2 26.3.1", "known_error": "In our tests on 28 metals, its plasma frequencies missed the measured ones by 13% in the median and were mostly too high, most of all in the magnets Fe and FeSn, at 1.7 and 2.6 times the measured."}, "notes": ["BoltzTraP2 interpolated the bands from 774 irreducible k-points. The sums over the Fermi surface are at 300 K, without spin–orbit coupling. The plasma frequency is Drude's, unscreened. All electrons are taken to have one mean free path λ, which isn't calculated. Correlations that make electrons heavier are left out."], "caution": "Some of these results are doubtful; see the notes after them.", "values": {"plasma_frequency_eV": 0.91, "rms_fermi_velocity_1e5_m_per_s": 2.31, "resistivity_times_mean_free_path_1e-16_ohm_m2": 152, "lowest_plasma_frequency_eV": 0.65, "highest_plasma_frequency_eV": 1.06, "resistivity_times_mean_free_path_along_best_axis_1e-16_ohm_m2": 100, "resistivity_times_mean_free_path_along_worst_axis_1e-16_ohm_m2": 310}, "structure": {"cell": {"a": 6.553, "b": 3.885, "c": 7.553, "beta": 90.31}, "sites": [["Hf", "1a", 0, 0, 0], ["Hf", "1b", 0.071, 0.5, 0.3709], ["Zr", "1a", 0.5022, 0, 0.8554], ["Ni", "1a", 0.3832, 0, 0.2298], ["Pd", "1a", 0.9145, 0, 0.6199], ["Pd", "1b", 0.1855, 0.5, 0.7433], ["Pd", "1b", 0.679, 0.5, 0.1261], ["As", "1a", 0.3214, 0, 0.5364], ["As", "1a", 0.7775, 0, 0.3117], ["As", "1b", 0.2901, 0.5, 0.0674], ["As", "1b", 0.7803, 0.5, 0.8016]], "relaxed_in": "r²SCAN", "starting_structure": "a calculated one from the Open Quantum Materials Database"}, "ground_state": {"method": "r²SCAN", "program": "dft", "energy_above_hull_meV_per_atom": 21, "magnetic_order": "none"}, "notes_on_the_results": {"notes": ["The plasma frequency is 1.06 eV along b, 0.95 along [101] and 0.65 at 9° from [10−1], with a root mean square of 0.91. On their own k-mesh, these sums have 0.10 states per eV and atom at the Fermi level.", "The resistivity times λ is 100 × 10⁻¹⁶ Ω m² along b, 152 along [101] and 310 at 9° from [10−1], with a harmonic mean of 152.", "In this method it has few carriers, whose number rests on a slight overlap of the bands, so these figures are only rough."]}, "run_times": {"this_property": ["r²SCAN single point with band energies, 5 runs (11 atoms, 240 k-points): from 41 s (bands at 110 k-points) to 1.7 min (bands at 320 k-points) on 16 vCPUs (Intel Xeon), summing to 5.9 min.", "BoltzTraP2, band interpolation and Boltzmann transport, 3 runs (11 atoms, 4 bands): from 2 s (110 irreducible k-points) to 3 s (774 irreducible k-points) on 4 vCPUs (AMD EPYC), summing to 7 s.", "Together these used 94 vCPU-minutes."]}}